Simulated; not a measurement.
{"material": "amorphous SiO₂/largely crystalline HfO₂ with an oxide layer of 75% Tb and 25% Ca", "family": "dipole layers between amorphous silica and largely crystalline hafnia", "design": {"dopant": "Tb", "codopant": "Ca", "share": 25}, "added_cations_1e14_per_cm2": {"Ca": 1.81, "Tb": 5.44}, "method": "Learned potentials made this structure. NEP89 quenched the two films, and PET-MAD relaxed them, and then, with every mass set to 25 u, melted the middle of the stack at 5000 K, held it at 3200 K for 4.5 ps, cooled it to 1400 K in 9 ps and then to 100 K, and relaxed it. r²SCAN in our DFT code at 500 eV (PAW, Γ point, dipole correction) then relaxed it for up to 12 steps, towards 0.12 eV/Å. Atoms tagged 0 stayed where the potentials put them, and those tagged 2 moved as one body. The undoped stacks' and crystalline oxides' values were calculated beforehand in our DFT code, with the same PAW files. A threshold shift is the vacuum step of a blank, which is the same stack with a layer of HfO₂, less this stack's. The learned potential is poor for open 4f shells, so it melted Y in place of Tb, and only the DFT relaxation tells the two apart. There Tb is trivalent, with its 4f electrons held in the core, so their levels are left out of the gap.", "check_against_measurements": "This method missed its check: for six elements, differences between mean shifts were 0.32 V off, where 0.25 was allowed and predicting no change gives 0.44. That supports a large change's direction, and not its size. The other quantities are unchecked. No measured shift was compared for Ca. No measured shift was compared for Tb.", "limits": "There is no silicon channel, gate metal or fixed charge, and the layer was put at the interface by hand. The potentials have no explicit long-range electrostatics. PET-MAD's energies favour large dipoles more than r²SCAN's do, so it probably exaggerates differences between layers. The slab's free faces can set its gap. The melt's height is fixed by an assumed volume for each oxide, which the added thickness mostly repeats.", "note": "This is one small glass. Its step scatters from glass to glass by 0.6 to 1.2 V, depending on the layer, so only the mean of many is a prediction. A state's shares are as our DFT code divides it among the atoms, and another division would give other shares.", "caution": "Some of these results are doubtful; see the notes after them.", "zero_of_the_shifts": "The blank only adds HfO₂ to HfO₂, which should shift nothing, yet its vacuum step lies 0.26 ± 0.05 V from that of the stack with no layer, for an unknown cause. So the zero of these shifts is unsure by about that much, and those from the blank were mostly more negative than the measured ones.", "threshold_shift_of_all_cells_V": {"mean": -0.544, "standard_error": 0.074, "cells": 127, "mean_from_the_stack_with_no_layer": -0.282}, "r2SCAN": {"vacuum_step_hafnia_less_silica_eV": -1.488, "slab_gap_eV": 3.338, "highest_filled_state_shares": {"O": 0.93, "Si": 0.05, "Hf": 0.0, "Tb": 0.0, "Ca": 0.02}, "lowest_empty_state_shares": {"O": 0.4, "Si": 0.0, "Hf": 0.6, "Tb": 0.0, "Ca": 0.0}, "threshold_shift_V": 0.198, "largest_force_left_eV_per_angstrom": 0.117, "dopants": {"Ca": {"effective_coordination_number": 4.76, "oxygen_bond_angstrom": 2.337, "share_of_its_oxygens_on_Si": 0.55, "share_of_its_oxygens_on_Hf": 0.45}, "Tb": {"effective_coordination_number": 4.85, "oxygen_bond_angstrom": 2.258, "share_of_its_oxygens_on_Si": 0.5, "share_of_its_oxygens_on_Hf": 0.5}}, "Si_O_Si_bridges": 41, "oxygens_on_one_Si": 14, "O_O_bonds": 0}, "structure_from_the_learned_potentials": {"cell_angstrom": [10.5, 10.5, 29.0], "elements": "O O O Si O Si Si Si Si O O O Si O O Si O O Si O Si O O Si O Si O Si O Si O O O O O Si O O Si O Si O O O O O O Si O O O O O O O Si O Si Si Si Si O Si O O O O O Si O O O O Hf O Hf Hf O O O O O O O O O Hf Hf O O O Hf O Hf O O O O Hf O Hf O O O Hf O Hf Hf O O O O Hf Hf Hf O Hf Hf O Hf O O O Hf Hf Hf O O O Hf O Hf O O O O O O O O Hf O O O O O O Tb O O Tb Tb Tb O O Tb Ca Ca O O O O Tb", "tags": "1010011110010111110000110000100011111101010100100001000111101011010101002212212212222111212111222221221121112122122111121111221212211121211112221111111111111111111", "positions_angstrom": [[0.689, 2.397, 14.516], [8.64, 5.703, 7.533], [2.464, 9.857, 9.288], [5.654, 4.928, 6.723], [6.681, 10.021, 8.832], [6.053, 0.995, 9.095], [6.992, 3.66, 14.082], [6.967, 9.747, 12.956], [1.39, 4.672, 9.191], [6.353, 4.644, 8.169], [8.553, 8.902, 7.414], [7.346, 2.838, 12.746], [1.719, 0.686, 8.514], [8.985, 1.312, 11.483], [4.754, 3.924, 11.796], [9.523, 10.267, 11.475], [4.609, 0.847, 9.844], [0.494, 10.003, 11.91], [2.967, 1.622, 5.945], [2.766, 3.223, 5.634], [8.082, 9.222, 8.912], [2.188, 3.916, 8.002], [7.319, 7.95, 9.801], [9.614, 4.795, 10.821], [8.873, 7.211, 5.386], [7.969, 4.474, 8.38], [9.904, 9.843, 5.374], [2.728, 4.519, 6.587], [5.585, 6.325, 11.166], [0.227, 0.651, 5.915], [0.451, 7.987, 6.755], [4.494, 1.259, 5.451], [6.303, 5.072, 13.605], [9.194, 9.751, 9.943], [8.243, 4.707, 9.961], [3.73, 10.027, 10.324], [1.636, 1.72, 9.717], [6.304, 8.456, 12.3], [8.563, 2.838, 5.992], [10.387, 6.205, 11.333], [8.208, 5.837, 5.962], [6.903, 2.015, 10.052], [2.876, 1.287, 7.539], [6.492, 0.514, 12.068], [8.455, 3.114, 7.606], [5.592, 3.574, 5.858], [5.93, 2.824, 15.037], [9.53, 8.482, 6.201], [0.432, 0.506, 7.53], [6.58, 5.996, 5.915], [1.726, 0.815, 5.252], [3.345, 10.298, 11.824], [4.114, 5.325, 6.849], [0.811, 6.047, 8.541], [7.326, 1.817, 5.576], [6.024, 7.841, 10.813], [1.274, 4.908, 13.391], [10.344, 5.662, 12.941], [1.775, 3.332, 13.753], [1.43, 6.865, 7.289], [7.431, 1.757, 11.585], [1.761, 5.754, 6.138], [5.125, 5.33, 12.437], [0.114, 3.947, 9.871], [8.563, 4.352, 5.306], [2.128, 2.468, 12.439], [5.712, 1.647, 7.69], [4.648, 8.624, 10.233], [5.797, 2.002, 6.119], [8.609, 9.619, 12.755], [2.737, 7.598, 7.92], [9.898, 2.016, 5.611], [8.201, 3.009, 21.934], [9.675, 10.008, 23.319], [4.009, 2.942, 17.901], [9.676, 3.008, 23.319], [1.837, 8.258, 22.216], [6.961, 8.221, 20.024], [0.47, 4.756, 23.686], [2.95, 6.508, 21.931], [9.646, 0.983, 19.522], [5.671, 6.51, 21.737], [8.529, 1.26, 23.747], [3.278, 4.758, 23.745], [8.199, 6.512, 21.935], [9.282, 3.225, 18.332], [5.447, 3.093, 19.619], [2.453, 9.457, 16.153], [0.47, 8.259, 23.689], [6.552, 6.443, 17.903], [5.67, 10.009, 21.738], [5.564, 9.927, 19.52], [4.014, 5.361, 16.514], [0.486, 6.669, 19.567], [0.424, 3.008, 21.731], [5.719, 1.258, 23.694], [2.953, 3.009, 21.93], [8.53, 8.261, 23.748], [4.424, 3.007, 23.321], [6.887, 1.394, 20.093], [7.088, 1.26, 22.223], [3.277, 1.259, 23.744], [4.083, 10.475, 17.36], [1.535, 10.232, 17.875], [7.089, 4.759, 22.221], [4.498, 8.282, 19.34], [5.437, 6.527, 19.627], [0.505, 9.934, 19.624], [0.421, 10.007, 21.732], [6.634, 4.721, 20.15], [0.422, 6.509, 21.732], [8.531, 4.761, 23.746], [8.049, 1.454, 18.337], [7.086, 8.26, 22.224], [1.84, 4.757, 22.216], [9.685, 8.487, 19.395], [2.579, 4.679, 17.896], [2.953, 1.306, 18.416], [8.868, 1.247, 16.445], [4.421, 10.008, 23.322], [1.618, 8.304, 20.17], [8.868, 8.393, 16.554], [1.246, 4.68, 19.928], [8.136, 7.754, 18.263], [1.838, 1.259, 22.215], [9.675, 6.509, 23.318], [9.464, 6.254, 18.281], [5.719, 4.758, 23.691], [1.654, 1.268, 20.087], [4.422, 6.507, 23.321], [5.674, 3.008, 21.737], [2.885, 5.692, 14.888], [6.59, 2.865, 17.938], [3.977, 6.13, 13.281], [3.277, 8.258, 23.743], [4.184, 4.968, 19.326], [0.47, 1.259, 23.686], [1.45, 2.809, 17.97], [1.255, 4.862, 16.21], [6.891, 10.208, 17.986], [0.24, 2.838, 19.597], [2.949, 10.009, 21.931], [8.198, 10.01, 21.934], [5.718, 8.258, 23.696], [6.805, 10.03, 14.537], [4.38, 1.157, 19.796], [3.092, 3.674, 14.59], [9.139, 9.985, 15.217], [2.519, 4.94, 10.295], [0.829, 9.914, 15.1], [6.063, 4.547, 16.653], [5.364, 0.786, 15.71], [3.286, 2.848, 10.674], [3.511, 0.02, 14.831], [9.416, 4.372, 12.398], [10.019, 3.252, 16.178], [2.645, 7.249, 9.991], [0.124, 6.861, 16.23], [1.794, 6.534, 18.152], [2.334, 7.573, 15.57], [9.966, 6.636, 14.098], [8.097, 4.075, 15.229], [1.874, 0.398, 13.251]]}, "structure_after_r2SCAN": {"cell_angstrom": [10.5, 10.5, 29.0], "elements": "O O O Si O Si Si Si Si O O O Si O O Si O O Si O Si O O Si O Si O Si O Si O O O O O Si O O Si O Si O O O O O O Si O O O O O O O Si O Si Si Si Si O Si O O O O O Si O O O O Hf O Hf Hf O O O O O O O O O Hf Hf O O O Hf O Hf O O O O Hf O Hf O O O Hf O Hf Hf O O O O Hf Hf Hf O Hf Hf O Hf O O O Hf Hf Hf O O O Hf O Hf O O O O O O O O Hf O O O O O O Tb O O Tb Tb Tb O O Tb Ca Ca O O O O Tb", "tags": "1010011110010111110000110000100011111101010100100001000111101011010101002212212212222111212111222221221121112122122111121111221212211121211112221111111111111111111", "positions_angstrom": [[0.755, 2.445, 14.331], [8.64, 5.703, 7.533], [2.469, 9.843, 9.232], [5.654, 4.928, 6.723], [6.681, 10.021, 8.832], [6.054, 0.984, 9.078], [6.998, 3.714, 13.912], [6.957, 9.764, 12.831], [1.378, 4.677, 9.179], [6.353, 4.644, 8.169], [8.553, 8.902, 7.414], [7.405, 2.95, 12.565], [1.719, 0.686, 8.514], [9.01, 1.35, 11.396], [4.828, 3.917, 11.653], [9.547, 10.307, 11.393], [4.619, 0.798, 9.842], [0.498, 10.037, 11.884], [2.967, 1.622, 5.945], [2.766, 3.223, 5.634], [8.082, 9.222, 8.912], [2.188, 3.916, 8.002], [7.376, 7.936, 9.753], [9.624, 4.807, 10.76], [8.873, 7.211, 5.386], [7.969, 4.474, 8.38], [9.904, 9.843, 5.374], [2.728, 4.519, 6.587], [5.682, 6.293, 11.029], [0.227, 0.651, 5.915], [0.451, 7.987, 6.755], [4.494, 1.259, 5.451], [6.247, 5.126, 13.514], [9.232, 9.772, 9.88], [8.232, 4.707, 9.956], [3.763, 9.936, 10.235], [1.62, 1.698, 9.724], [6.261, 8.492, 12.174], [8.563, 2.838, 5.992], [10.426, 6.229, 11.185], [8.208, 5.837, 5.962], [6.909, 2.047, 9.965], [2.876, 1.287, 7.539], [6.515, 0.572, 11.983], [8.455, 3.114, 7.606], [5.592, 3.574, 5.858], [5.982, 2.837, 14.839], [9.53, 8.482, 6.201], [0.432, 0.506, 7.53], [6.58, 5.996, 5.915], [1.726, 0.815, 5.252], [3.372, 9.997, 11.754], [4.114, 5.325, 6.849], [0.811, 6.047, 8.541], [7.326, 1.817, 5.576], [6.041, 7.823, 10.698], [1.349, 4.923, 13.178], [10.432, 5.719, 12.793], [1.87, 3.358, 13.582], [1.43, 6.865, 7.289], [7.459, 1.8, 11.48], [1.761, 5.754, 6.138], [5.137, 5.343, 12.273], [0.105, 3.926, 9.827], [8.563, 4.352, 5.306], [2.301, 2.465, 12.31], [5.712, 1.647, 7.69], [4.686, 8.557, 10.048], [5.797, 2.002, 6.119], [8.593, 9.63, 12.606], [2.737, 7.598, 7.92], [9.898, 2.016, 5.611], [8.064, 3.178, 21.626], [9.538, 10.177, 23.01], [3.844, 3.116, 17.735], [9.539, 3.177, 23.01], [1.7, 8.427, 21.907], [6.849, 8.415, 19.684], [0.333, 4.925, 23.378], [2.813, 6.677, 21.623], [9.535, 1.158, 19.216], [5.534, 6.679, 21.429], [8.392, 1.428, 23.439], [3.141, 4.927, 23.437], [8.062, 6.68, 21.627], [9.133, 3.425, 18.07], [5.311, 3.275, 19.333], [2.531, 9.502, 16.032], [0.333, 8.428, 23.381], [6.474, 6.641, 17.589], [5.533, 10.177, 21.43], [5.403, 10.121, 19.171], [4.0, 5.483, 16.29], [0.389, 6.839, 19.274], [0.287, 3.176, 21.422], [5.582, 1.427, 23.386], [2.816, 3.177, 21.622], [8.393, 8.429, 23.439], [4.287, 3.176, 23.013], [6.765, 1.54, 19.779], [6.951, 1.428, 21.914], [3.14, 1.428, 23.436], [4.078, 10.578, 17.321], [1.478, 10.368, 17.641], [6.952, 4.928, 21.913], [4.37, 8.434, 19.075], [5.348, 6.721, 19.319], [0.378, 10.094, 19.336], [0.284, 10.176, 21.424], [6.541, 4.878, 19.826], [0.285, 6.678, 21.424], [8.394, 4.93, 23.438], [7.948, 1.658, 18.054], [6.949, 8.429, 21.916], [1.702, 4.926, 21.907], [9.57, 8.643, 19.121], [2.505, 4.836, 17.649], [2.835, 1.462, 18.194], [8.836, 1.406, 16.193], [4.284, 10.177, 23.014], [1.497, 8.477, 19.869], [8.873, 8.586, 16.299], [1.15, 4.844, 19.622], [8.066, 7.912, 17.956], [1.701, 1.428, 21.907], [9.538, 6.678, 23.01], [9.384, 6.413, 17.972], [5.582, 4.926, 23.383], [1.515, 1.441, 19.801], [4.285, 6.676, 23.013], [5.537, 3.176, 21.429], [2.892, 5.786, 14.657], [6.425, 2.99, 17.63], [3.943, 6.178, 13.002], [3.14, 8.427, 23.435], [4.087, 5.169, 19.077], [0.333, 1.428, 23.378], [1.296, 2.959, 17.672], [1.253, 5.026, 15.948], [6.747, 10.445, 17.6], [0.107, 3.011, 19.303], [2.812, 10.178, 21.623], [8.061, 10.178, 21.626], [5.581, 8.427, 23.388], [6.834, 10.043, 14.408], [4.236, 1.349, 19.594], [3.141, 3.748, 14.46], [9.224, 10.161, 14.96], [2.508, 4.956, 10.276], [0.924, 9.943, 14.962], [6.094, 4.746, 16.372], [5.51, 0.828, 15.664], [3.365, 2.886, 10.477], [3.611, 0.059, 14.768], [9.463, 4.435, 12.346], [10.033, 3.401, 15.935], [2.552, 7.276, 10.01], [0.164, 7.065, 16.002], [1.715, 6.725, 17.875], [2.43, 7.664, 15.342], [10.091, 6.74, 13.911], [8.097, 4.202, 15.033], [2.005, 0.403, 13.133]]}, "notes_on_the_results": {"known_limit": "Where our DFT code holds a lanthanide's 4f shell in the core, it uses pslibrary's PAW files with an added f projector. That projector was set by agreement with VASP, so a repeat in VASP isn't wholly independent. "}, "run_times": ["melt and quench of 2 cells with the learned potential PET-MAD, 64 runs (163 atoms): 2,043 to 5,479 s each on 4 vCPUs (AMD EPYC, Intel Xeon).", "r²SCAN relaxation in our DFT code, 127 runs (163 atoms): 131 to 1,026 s each on 16 vCPUs (AMD EPYC, Intel Xeon).", "HSE06 single point in our DFT code, 4 runs (163 atoms): 568 to 912 s each on 16 vCPUs (AMD EPYC, Intel Xeon)."]}